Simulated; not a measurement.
{"film": "amorphous In–Ga oxide (In:Ga = 1:1)", "defect": "one added H", "method": "Plane-wave PAW DFT in VASP 6.6.1, with the potentials In_d, Ga_d_GW, Zn, O and H, at 450 eV, in a periodic amorphous cell of about 72 metal atoms, made self-consistent at the one k-point (¼, ¼, ¼). Each run begins with a rough one in PBEsol, which in a charged cell gives a BRMIX warning, as it starts from neutral atoms. Every run is a single point at a structure that r²SCAN relaxed in our DFT code, in a cell that a learned potential had quenched. A defect's structure is a minimum from a search about one site. It needn't be the lowest there, nor its charge the stable one. The cell has one defect for about 100 O, and a uniform background cancels any charge. Its O are matched to the perfect film's by the least movement, which also names any vacant site, and a distance from the defect is from the nearest of that site and its H. The O K edge is the absorption of X-rays by one O's 1s electron, in the dipole approximation, as the mean of three polarisations. The cell is made self-consistent, without spin, with a whole 1s electron or half of one taken from that O and from the cell, in the meta-GGA r²SCAN or LAK. With that density held, the empty levels are found at four special k-points. A line's energy is its level, plus the cost in total energy of the whole hole in the same functional, plus one constant for each method, which puts crystalline ZnO's highest peak at 537.6 eV, the median of seven published spectra, which span 1.1 eV. Lines are Gaussians, 1 eV wide at half height, and there are no vibrations or excitations of a second electron. Everything is for 528 to 548 eV. The edge is where the cross-section first reaches 0.25 Mb, the mean energy is weighted by it, and a peak is a maximum that stands out by 3% of the highest. An initial-state shift is the depth of r²SCAN's 1s level with no hole, less the mean in the perfect cell. For that, the levels of the half of the atoms that lie furthest from the defect are aligned with the perfect cell's. The O is the hydroxyl's, or at a vacancy the one within 4 Å whose level the vacancy changes most, up or down. It's compared with the O at the same site of the perfect film. A film's spectrum would be the mean over all its O. The initial-state shifts aren't corrected for the charged defect's periodic images or background. In, Ga and Zn count as bonded to O within 2.65, 2.35 and 2.5 Å, and to H within 2.45, 2.2 and 2.25, and H to O within 1.3.", "film's_making": "The film is modelled by 8 cubic, periodic and stoichiometric cells of 180 atoms, with no surface and no hydrogen of their own. A learned potential cooled each from a melt, at 10 K/ps from 1,900 to 700 K, at no pressure. r²SCAN relaxed the cells to zero pressure, though a cube keeps a shear stress of about 1 GPa, and aged them: it put a vacancy (neutral, and +2) or a proton at each O, or a hydride beside each metal atom, relaxed, undid that and relaxed again, and kept any form that was over 0.04 eV lower with no O–O or metal–metal bond. A wider search can still find lower ones. A sputtered or ALD film isn't made so, and its structure may differ.", "known_errors": "At three sites in r²SCAN with a whole hole, a 3×3×3 mesh in place of the four k-points changed the cross-section by 1% on average, and moved the edge and peaks by at most 0.1 eV, though a faint peak can come or go. No larger cell was tried, and no second code has repeated a spectrum.", "lab_check": "Six measured peaks of crystalline β-Ga₂O₃, In₂O₃ and Mg(OH)₂ were compared with our nearest ones. On the scale that we had fixed beforehand, from the highest peaks of ZnO and MgO, r²SCAN's with a whole hole were 1.0 eV off on average, or 30% of the peaks' spacing, which misses our bar of 15%. That matched different peaks of MgO, so after seeing the spectra we set the scale here on ZnO alone. On it the miss is 0.5 eV (15%) with a whole hole in either functional, which is no fresh test. Half a hole does as well on the oxides, but gives no separate first peak in the hydroxide. The heights weren't checked, and we found no measured spectrum of a film like these or of a defect.", "series": "O K edges: added H atoms in amorphous In–Ga oxide (In:Ga = 1:1)", "cell": {"name": "cell 8, site 73", "atoms_with_no_defect": "In36 Ga36 O108", "side_Å": 13.16, "film's_density_g/cm³": 6.02}, "charge": "+1", "hydrogen_is": "a hydroxyl", "atoms_within_4_Å_of_the_defect_or_described_below,_by_their_numbers_in_this_cell,_xyz_in_Å": "H 180: 0.00 0.00 0.00; O 177: -0.62 0.73 0.19; O 122: 1.94 0.03 -0.26; O 73: -0.43 -2.30 -0.69; In 27: 1.22 2.07 -0.54; In 35: -1.74 1.04 -1.65; O 98: 0.22 1.11 -2.36; In 2: -2.18 0.00 1.53; Ga 64: 2.26 -0.77 1.41; Ga 62: -0.04 -2.61 1.08; O 171: -1.03 -1.56 2.23; O 106: 1.35 0.16 2.61; Ga 46: 2.81 -0.56 -1.79; O 86: 1.11 2.80 1.53; O 167: 1.82 -2.55 1.33; O 152: -3.28 1.06 -0.13; O 163: -3.15 -1.73 0.37; O 97: -2.34 -0.56 -2.83; Ga 71: -0.55 2.94 2.32; O 112: -1.57 1.56 3.08; In 12: -2.46 -2.73 -1.32", "about_this_form": ["The film doesn't go back once this defect is undone, so its changes include a lasting rearrangement."], "O": "atom 177", "is": "a hydroxyl's O", "neighbours_(and_how_many_O_each_metal_has)": "In at 2.18 Å (5 O), In at 2.18 Å (6 O), In at 2.39 Å (6 O); H at 0.976 Å", "from_the_defect_Å": 0.98, "in_the_perfect_film": "In at 2.06 Å (5 O), In at 2.11 Å (5 O), In at 2.14 Å (6 O)", "moved_from_there_Å": 0.29, "initial-state_shift_in_r²SCAN_eV": 1.12, "of_which_the_change_from_the_perfect_film_eV": 1.42, "absorption_in_the_perfect_film": {"cross-section_in_Mb_at_every_0.5_eV_from_528_eV": {"r²SCAN, whole hole": "0.00 0.00 0.00 0.00 0.01 0.05 0.15 0.37 0.71 1.02 1.07 0.87 0.64 0.54 0.52 0.57 0.63 0.60 0.58 0.66 0.75 0.73 0.67 0.59 0.49 0.45 0.44 0.37 0.32 0.31 0.31 0.32 0.33 0.33 0.33 0.34 0.37 0.38 0.39 0.41 0.41", "r²SCAN, half a hole": "0.00 0.00 0.00 0.01 0.03 0.09 0.19 0.37 0.62 0.90 1.12 1.03 0.81 0.68 0.65 0.70 0.71 0.69 0.76 0.88 0.89 0.81 0.77 0.72 0.66 0.63 0.56 0.46 0.41 0.38 0.38 0.38 0.38 0.36 0.37 0.40 0.41 0.41 0.43 0.43 0.43", "LAK, whole hole": "0.00 0.00 0.00 0.00 0.02 0.06 0.17 0.39 0.71 0.99 1.03 0.85 0.65 0.56 0.53 0.57 0.60 0.57 0.58 0.67 0.74 0.71 0.63 0.54 0.46 0.43 0.42 0.36 0.32 0.32 0.31 0.31 0.31 0.32 0.32 0.33 0.36 0.38 0.39 0.41 0.41"}, "peaks_in_eV_(and_Mb)": {"r²SCAN, whole hole": "532.8 (1.08), 536.0 (0.63), 538.1 (0.75)", "r²SCAN, half a hole": "533.1 (1.13), 537.7 (0.90)", "LAK, whole hole": "532.8 (1.05), 536.0 (0.60), 538.1 (0.74)"}, "edge_eV": {"r²SCAN, whole hole": 531.27, "r²SCAN, half a hole": 531.2, "LAK, whole hole": 531.22}, "mean_energy_eV": {"r²SCAN, whole hole": 538.22, "r²SCAN, half a hole": 538.32, "LAK, whole hole": 538.18}}, "absorption_with_the_defect": {"cross-section_in_Mb_at_every_0.5_eV_from_528_eV": {"r²SCAN, whole hole": "0.00 0.00 0.00 0.00 0.00 0.00 0.00 0.00 0.01 0.03 0.08 0.21 0.46 0.79 1.03 1.21 1.22 0.99 0.87 0.90 0.89 0.90 0.97 1.05 0.94 0.72 0.57 0.50 0.46 0.44 0.43 0.40 0.38 0.34 0.31 0.30 0.31 0.33 0.34 0.36 0.35", "r²SCAN, half a hole": "0.00 0.00 0.00 0.00 0.00 0.00 0.00 0.00 0.02 0.05 0.11 0.22 0.40 0.62 0.80 0.89 0.89 0.81 0.81 0.86 0.85 0.83 0.96 1.30 1.42 1.16 0.93 0.83 0.73 0.63 0.56 0.52 0.49 0.44 0.40 0.38 0.38 0.39 0.41 0.40 0.38", "LAK, whole hole": "0.00 0.00 0.00 0.00 0.00 0.00 0.00 0.00 0.00 0.02 0.07 0.17 0.40 0.73 1.04 1.29 1.35 1.09 0.86 0.82 0.82 0.86 0.92 0.96 0.90 0.72 0.56 0.49 0.46 0.44 0.42 0.40 0.38 0.34 0.31 0.29 0.30 0.32 0.34 0.36 0.35"}, "peaks_in_eV_(and_Mb)": {"r²SCAN, whole hole": "535.8 (1.25), 539.5 (1.05)", "r²SCAN, half a hole": "535.7 (0.90), 539.8 (1.43)", "LAK, whole hole": "535.8 (1.37), 539.5 (0.96)"}, "edge_eV": {"r²SCAN, whole hole": 533.61, "r²SCAN, half a hole": 533.6, "LAK, whole hole": 533.7}, "mean_energy_eV": {"r²SCAN, whole hole": 539.24, "r²SCAN, half a hole": 539.88, "LAK, whole hole": 539.23}}, "change_from_the_perfect_film_eV": {"edge": {"r²SCAN, whole hole": 2.34, "r²SCAN, half a hole": 2.4, "LAK, whole hole": 2.48}, "mean energy": {"r²SCAN, whole hole": 1.02, "r²SCAN, half a hole": 1.56, "LAK, whole hole": 1.05}}, "run_times": ["r²SCAN ground state, with core levels and field gradients, in VASP, 2 runs (180 to 181 atoms): 454 to 702 s each on 16 vCPUs (AMD EPYC).", "r²SCAN single point with a core hole, and its absorption at that density, in VASP, 2 runs (180 to 181 atoms): 1,955 to 3,607 s each on 16 vCPUs (AMD EPYC, Intel Xeon).", "r²SCAN single point with half a core hole, and its absorption at that density, in VASP, 2 runs (180 to 181 atoms): 2,455 to 2,512 s each on 16 vCPUs (AMD EPYC, Intel Xeon).", "LAK single point with a core hole, and its absorption at that density, in VASP, 2 runs (180 to 181 atoms): 2,122 to 2,799 s each on 16 vCPUs (Intel Xeon).", "LAK ground state, with core levels and field gradients, in VASP, 2 runs (180 to 181 atoms): 695 to 1,100 s each on 16 vCPUs (AMD EPYC, Intel Xeon)."]}